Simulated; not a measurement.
{"material": "amorphous SiO₂/largely crystalline HfO₂ with an oxide layer of Na", "family": "dipole layers between amorphous silica and largely crystalline hafnia", "design": {"dopant": "Na", "codopant": null, "share": 50}, "added_cations_1e14_per_cm2": {"Na": 7.26}, "method": "Learned potentials made this structure. NEP89 quenched the two films, and PET-MAD relaxed them, and then, with every mass set to 25 u, melted the middle of the stack at 5000 K, held it at 3200 K for 4.5 ps, cooled it to 1400 K in 9 ps and then to 100 K, and relaxed it. r²SCAN at 500 eV (PAW, Γ point, dipole correction) then relaxed it for up to 12 steps, towards 0.12 eV/Å. Atoms tagged 0 stayed where the potentials put them, and those tagged 2 moved as one body. The undoped stacks' and crystalline oxides' values were calculated beforehand in the DFT code, with the same PAW files. A threshold shift is the vacuum step of a blank, which is the same stack with a layer of HfO₂, less this stack's.", "check_against_measurements": "This method missed its check: for six elements, differences between mean shifts were 0.32 V off, where 0.25 was allowed and predicting no change gives 0.44. That supports a large change's direction, and not its size. The other quantities are unchecked. No measured shift was compared for Na.", "limits": "There is no silicon channel, gate metal or fixed charge, and the layer was put at the interface by hand. The potentials have no explicit long-range electrostatics. PET-MAD's energies favour large dipoles more than r²SCAN's do, so it probably exaggerates differences between layers. The slab's free faces can set its gap. The melt's height is fixed by an assumed volume for each oxide, which the added thickness mostly repeats.", "note": "This is one small glass. Its step scatters from glass to glass by 0.6 to 1.2 V, depending on the layer, so only the mean of many is a prediction. A state's shares are as the DFT code divides it among the atoms, and another division would give other shares.", "zero_of_the_shifts": "The blank only adds HfO₂ to HfO₂, which should shift nothing, yet its vacuum step lies 0.26 ± 0.05 V from that of the stack with no layer, for an unknown cause. So the zero of these shifts is unsure by about that much, and those from the blank were mostly more negative than the measured ones.", "threshold_shift_of_all_cells_V": {"mean": -1.595, "standard_error": 0.097, "cells": 127, "mean_from_the_stack_with_no_layer": -1.33}, "r2SCAN": {"vacuum_step_hafnia_less_silica_eV": -0.359, "slab_gap_eV": 4.074, "highest_filled_state_shares": {"O": 0.96, "Si": 0.0, "Hf": 0.03, "Na": 0.01}, "lowest_empty_state_shares": {"O": 0.4, "Si": 0.01, "Hf": 0.58, "Na": 0.01}, "threshold_shift_V": -1.03, "largest_force_left_eV_per_angstrom": 0.107, "dopants": {"Na": {"effective_coordination_number": 4.29, "oxygen_bond_angstrom": 2.396, "share_of_its_oxygens_on_Si": 0.36, "share_of_its_oxygens_on_Hf": 0.72}}, "Si_O_Si_bridges": 46, "oxygens_on_one_Si": 4, "O_O_bonds": 0}, "structure_from_the_learned_potentials": {"cell_angstrom": [10.5, 10.5, 28.0], "elements": "O O O Si O O Si Si O O O O O O Si O O Si Si O O O Si O O Si Si Si Si O O O Si Si O O O O O O O O O Si O Si O O O O O O Si Si Si O Si O Si O Si O O Si O Si Si O O O O O O O Hf O O O Hf O O O Hf O O O O Hf Hf Hf O Hf Hf Hf O Hf Hf O Hf O Hf Hf O O O Hf Hf O O O O O Hf O O O Hf O O O Hf Hf O Hf O Hf Hf O O O O O O O O O Hf O O O O O O O Na O Na O Na Na Na Na O Na Na O", "tags": "001010111011001110000110000011110101011110001100110011000111111100001100212122211211121222112121112111212212211112122212222121111112221122221212111111111111", "positions_angstrom": [[1.993, 1.491, 8.856], [4.124, 2.274, 7.46], [1.604, 9.558, 12.101], [9.264, 4.665, 5.935], [8.613, 8.887, 9.97], [5.684, 2.677, 5.428], [4.733, 10.041, 9.572], [3.847, 4.165, 11.089], [8.266, 0.91, 10.397], [8.797, 4.752, 7.49], [7.244, 8.138, 12.153], [0.995, 5.746, 9.683], [2.145, 7.383, 7.92], [10.11, 0.345, 8.612], [6.438, 5.55, 10.351], [9.751, 8.646, 12.408], [3.525, 3.606, 9.636], [0.971, 0.713, 7.849], [4.201, 2.12, 5.854], [4.209, 0.537, 5.492], [8.827, 8.846, 5.945], [4.393, 2.966, 12.045], [8.683, 10.352, 9.228], [0.707, 1.694, 6.566], [6.186, 9.282, 5.924], [2.077, 8.446, 6.687], [9.853, 7.606, 6.255], [4.667, 9.713, 6.312], [4.867, 1.44, 11.699], [3.458, 8.655, 13.587], [7.711, 5.264, 11.329], [6.563, 4.57, 9.07], [0.854, 7.152, 8.884], [8.827, 4.085, 11.215], [7.365, 2.613, 7.559], [4.993, 5.308, 11.042], [4.688, 10.034, 7.901], [3.725, 9.23, 10.646], [1.112, 6.844, 12.136], [0.709, 8.282, 10.043], [3.849, 0.514, 12.574], [10.065, 7.369, 7.881], [2.804, 2.816, 5.281], [7.881, 3.848, 8.477], [4.669, 1.094, 10.116], [8.009, 1.316, 11.986], [1.689, 9.894, 7.292], [1.978, 3.761, 7.558], [10.283, 4.624, 11.716], [6.599, 7.058, 9.846], [3.549, 8.567, 6.012], [7.71, 10.076, 7.948], [3.248, 9.515, 12.237], [1.105, 5.466, 11.278], [2.926, 2.761, 8.427], [8.186, 3.61, 5.262], [1.425, 3.113, 6.172], [6.161, 9.537, 10.106], [8.432, 8.172, 13.273], [8.808, 0.604, 13.114], [7.184, 8.39, 10.547], [8.343, 2.919, 12.173], [6.367, 1.224, 12.221], [0.626, 8.337, 11.66], [9.304, 6.249, 5.519], [7.235, 2.443, 5.937], [7.643, 9.903, 6.338], [7.726, 0.898, 5.646], [8.894, 3.538, 9.698], [2.463, 4.716, 11.711], [0.268, 4.088, 5.602], [0.856, 7.983, 5.703], [8.448, 4.778, 22.685], [0.665, 8.702, 15.112], [1.904, 3.025, 22.309], [5.596, 2.921, 16.243], [8.446, 1.279, 22.681], [0.432, 10.026, 20.924], [9.819, 8.275, 21.21], [4.378, 1.543, 19.005], [5.825, 10.097, 17.655], [0.43, 3.027, 20.922], [9.418, 7.922, 15.839], [0.462, 0.683, 16.211], [9.53, 5.052, 19.082], [3.155, 10.033, 20.726], [4.231, 8.32, 19.092], [1.904, 10.026, 22.312], [1.905, 6.525, 22.305], [7.155, 6.526, 22.313], [7.24, 1.697, 18.493], [5.672, 2.974, 18.147], [4.57, 8.278, 21.208], [3.751, 10.146, 18.232], [3.199, 8.278, 22.678], [0.415, 10.202, 18.026], [0.34, 6.422, 18.42], [10.266, 8.268, 19.053], [7.151, 3.025, 22.31], [1.991, 8.952, 17.649], [8.898, 3.002, 18.47], [0.658, 2.636, 16.234], [0.756, 1.277, 22.738], [5.705, 6.309, 17.746], [3.199, 4.775, 22.676], [9.818, 1.276, 21.21], [2.431, 2.967, 18.724], [6.007, 8.28, 22.738], [5.68, 3.025, 20.92], [3.659, 10.184, 16.178], [8.239, 6.763, 16.997], [9.114, 2.981, 16.464], [7.588, 10.105, 18.621], [3.157, 6.528, 20.722], [7.168, 8.271, 19.155], [5.683, 6.528, 20.923], [4.566, 1.275, 21.21], [0.758, 4.779, 22.735], [2.709, 3.008, 16.814], [8.406, 10.026, 20.727], [7.154, 10.026, 22.31], [9.816, 4.776, 21.21], [8.449, 8.276, 22.683], [7.431, 6.379, 18.725], [0.758, 8.273, 22.736], [3.852, 6.486, 18.343], [2.598, 8.628, 15.578], [0.268, 6.459, 16.483], [0.514, 3.187, 18.21], [1.97, 0.923, 18.604], [7.225, 4.263, 18.406], [8.405, 6.526, 20.727], [0.433, 6.526, 20.916], [6.006, 4.776, 22.735], [8.05, 9.012, 14.617], [3.463, 7.02, 16.389], [4.57, 4.776, 21.206], [6.004, 1.276, 22.736], [3.152, 3.022, 20.723], [3.197, 1.278, 22.686], [4.342, 4.446, 19.019], [8.402, 3.03, 20.726], [2.05, 5.454, 18.444], [5.685, 10.027, 20.917], [2.148, 5.257, 15.942], [8.943, 9.611, 17.16], [5.535, 0.728, 15.645], [9.643, 1.052, 19.065], [6.035, 8.104, 16.403], [0.322, 0.043, 13.752], [10.223, 5.083, 14.038], [3.6, 2.952, 14.742], [8.896, 6.817, 14.067], [8.64, 0.712, 15.382], [7.319, 4.576, 16.009], [1.181, 3.588, 14.653]]}, "structure_after_r2SCAN": {"cell_angstrom": [10.5, 10.5, 28.0], "elements": "O O O Si O O Si Si O O O O O O Si O O Si Si O O O Si O O Si Si Si Si O O O Si Si O O O O O O O O O Si O Si O O O O O O Si Si Si O Si O Si O Si O O Si O Si Si O O O O O O O Hf O O O Hf O O O Hf O O O O Hf Hf Hf O Hf Hf Hf O Hf Hf O Hf O Hf Hf O O O Hf Hf O O O O O Hf O O O Hf O O O Hf Hf O Hf O Hf Hf O O O O O O O O O Hf O O O O O O O Na O Na O Na Na Na Na O Na Na O", "tags": "001010111011001110000110000011110101011110001100110011000111111100001100212122211211121222112121112111212212211112122212222121111112221122221212111111111111", "positions_angstrom": [[1.993, 1.491, 8.856], [4.124, 2.274, 7.46], [1.681, 9.553, 12.01], [9.264, 4.665, 5.935], [8.616, 8.832, 9.897], [5.684, 2.677, 5.428], [4.78, 10.04, 9.522], [3.855, 4.151, 11.079], [8.301, 0.85, 10.432], [8.797, 4.752, 7.49], [7.293, 8.009, 12.068], [0.967, 5.737, 9.659], [2.145, 7.383, 7.92], [10.11, 0.345, 8.612], [6.44, 5.525, 10.333], [9.775, 8.682, 12.286], [3.55, 3.606, 9.615], [0.971, 0.713, 7.849], [4.201, 2.12, 5.854], [4.209, 0.537, 5.492], [8.827, 8.846, 5.945], [4.402, 2.917, 11.989], [8.696, 10.326, 9.23], [0.707, 1.694, 6.566], [6.186, 9.282, 5.924], [2.077, 8.446, 6.687], [9.853, 7.606, 6.255], [4.667, 9.713, 6.312], [4.896, 1.409, 11.616], [3.686, 8.374, 13.172], [7.712, 5.218, 11.303], [6.55, 4.543, 9.054], [0.854, 7.152, 8.884], [8.848, 4.055, 11.212], [7.365, 2.613, 7.559], [5.014, 5.282, 11.051], [4.688, 10.034, 7.901], [3.694, 9.223, 10.437], [1.147, 6.841, 12.084], [0.73, 8.299, 10.006], [3.926, 0.412, 12.458], [10.065, 7.369, 7.881], [2.804, 2.816, 5.281], [7.881, 3.848, 8.477], [4.745, 1.099, 10.034], [8.021, 1.283, 12.01], [1.689, 9.894, 7.292], [1.978, 3.761, 7.558], [10.303, 4.594, 11.691], [6.596, 7.016, 9.771], [3.549, 8.567, 6.012], [7.71, 10.076, 7.948], [3.318, 9.428, 12.043], [1.109, 5.456, 11.255], [2.926, 2.761, 8.427], [8.186, 3.61, 5.262], [1.425, 3.113, 6.172], [6.172, 9.51, 10.124], [8.529, 8.003, 13.13], [8.719, 0.536, 13.179], [7.195, 8.333, 10.483], [8.403, 2.875, 12.175], [6.375, 1.233, 12.201], [0.684, 8.333, 11.624], [9.304, 6.249, 5.519], [7.235, 2.443, 5.937], [7.643, 9.903, 6.338], [7.726, 0.898, 5.646], [8.887, 3.507, 9.69], [2.481, 4.727, 11.663], [0.268, 4.088, 5.602], [0.856, 7.983, 5.703], [9.113, 4.409, 22.146], [1.038, 8.59, 14.658], [2.569, 2.656, 21.77], [6.3, 2.391, 15.703], [9.111, 0.91, 22.142], [1.098, 9.658, 20.385], [10.484, 7.907, 20.671], [5.046, 1.16, 18.49], [6.411, 9.746, 17.161], [1.096, 2.659, 20.383], [9.939, 7.714, 15.438], [0.951, 0.451, 15.802], [10.176, 4.664, 18.595], [3.821, 9.664, 20.187], [4.837, 7.923, 18.522], [2.57, 9.658, 21.772], [2.57, 6.156, 21.766], [7.821, 6.157, 21.774], [7.95, 1.316, 17.873], [6.333, 2.521, 17.602], [5.236, 7.909, 20.668], [4.363, 9.781, 17.704], [3.864, 7.909, 22.138], [1.012, 9.926, 17.58], [0.873, 6.093, 17.789], [10.914, 7.918, 18.528], [7.817, 2.657, 21.771], [2.561, 8.655, 17.175], [9.557, 2.705, 17.985], [1.281, 2.376, 15.746], [1.421, 0.908, 22.198], [6.395, 5.933, 17.103], [3.864, 4.407, 22.136], [10.484, 0.908, 20.671], [3.076, 2.667, 18.202], [6.673, 7.911, 22.198], [6.346, 2.656, 20.38], [4.252, 9.729, 15.643], [9.262, 6.319, 16.771], [9.75, 2.874, 15.973], [8.12, 9.697, 18.165], [3.822, 6.159, 20.182], [7.716, 7.861, 18.661], [6.348, 6.159, 20.384], [5.231, 0.907, 20.671], [1.423, 4.41, 22.196], [3.323, 2.728, 16.278], [9.072, 9.658, 20.187], [7.819, 9.658, 21.77], [10.482, 4.408, 20.671], [9.114, 7.908, 22.144], [8.039, 5.973, 18.253], [1.423, 7.905, 22.197], [4.493, 6.085, 17.772], [2.982, 8.25, 15.192], [1.065, 6.347, 15.823], [1.164, 2.887, 17.725], [2.63, 0.615, 18.072], [7.809, 3.884, 17.936], [9.07, 6.158, 20.188], [1.098, 6.157, 20.376], [6.672, 4.407, 22.195], [8.161, 8.718, 14.531], [4.064, 6.684, 15.861], [5.235, 4.407, 20.666], [6.67, 0.907, 22.197], [3.817, 2.653, 20.183], [3.863, 0.909, 22.146], [4.972, 4.065, 18.442], [9.068, 2.661, 20.186], [2.636, 5.177, 17.865], [6.35, 9.659, 20.378], [2.835, 4.927, 15.194], [9.523, 9.312, 16.757], [6.268, 0.048, 14.848], [10.324, 0.778, 18.583], [6.358, 7.819, 15.872], [0.382, 0.046, 13.576], [10.457, 4.744, 14.116], [4.34, 2.274, 14.431], [9.158, 6.628, 13.76], [8.846, 0.794, 15.424], [7.714, 4.279, 15.516], [1.631, 3.289, 14.116]]}, "run_times": ["melt and quench of 2 cells with the learned potential PET-MAD, 64 runs (156 atoms): 2,113 to 5,849 s each on 4 vCPUs (AMD EPYC, Intel Xeon).", "r²SCAN relaxation, 127 runs (156 atoms): 108 to 734 s each on 16 vCPUs (AMD EPYC, Intel Xeon).", "HSE06 single point, 4 runs (156 atoms): 373 to 751 s each on 16 vCPUs (AMD EPYC, Intel Xeon)."]}